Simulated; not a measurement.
{"material": "amorphous SiO₂/largely crystalline HfO₂ with an oxide layer of 75% Yb and 25% In", "family": "dipole layers between amorphous silica and largely crystalline hafnia", "design": {"dopant": "Yb", "codopant": "In", "share": 25}, "added_cations_1e14_per_cm2": {"In": 1.81, "Yb": 5.44}, "method": "Learned potentials made this structure. NEP89 quenched the two films, and PET-MAD relaxed them, and then, with every mass set to 25 u, melted the middle of the stack at 5000 K, held it at 3200 K for 4.5 ps, cooled it to 1400 K in 9 ps and then to 100 K, and relaxed it. r²SCAN in VASP at 420 eV (PAW, Γ point, dipole correction) then relaxed it for up to 12 steps, towards 0.12 eV/Å. Atoms tagged 0 stayed where the potentials put them, and those tagged 2 moved as one body. A threshold shift is the vacuum step of a blank, which is the same stack with a layer of HfO₂, less this stack's. The learned potential is poor for open 4f shells, so it melted Lu in place of Yb, and only the DFT relaxation tells the two apart. There Yb is trivalent, with its 4f electrons held in the core, so their levels are left out of the gap. Our DFT code has no PAW file of Eu, Gd or Yb with 4f in the core, so VASP calculated these cells. The undoped ones are our DFT code's.", "check_against_measurements": "This method missed its check: for six elements, differences between mean shifts were 0.32 V off, where 0.25 was allowed and predicting no change gives 0.44. That supports a large change's direction, and not its size. The other quantities are unchecked. No measured shift was compared for In. No measured shift was compared for Yb.", "limits": "There is no silicon channel, gate metal or fixed charge, and the layer was put at the interface by hand. The potentials have no explicit long-range electrostatics. PET-MAD's energies favour large dipoles more than r²SCAN's do, so it probably exaggerates differences between layers. The slab's free faces can set its gap. The melt's height is fixed by an assumed volume for each oxide, which the added thickness mostly repeats.", "note": "This is one small glass. Its step scatters from glass to glass by 0.6 to 1.2 V, depending on the layer, so only the mean of many is a prediction. A state's shares are of its weight inside VASP's PAW spheres, and another division would give other shares.", "zero_of_the_shifts": "The blank only adds HfO₂ to HfO₂, which should shift nothing, yet its vacuum step lies 0.26 ± 0.05 V from that of the stack with no layer, for an unknown cause. So the zero of these shifts is unsure by about that much, and those from the blank were mostly more negative than the measured ones. This layer's mean shift is negative from the blank and positive from the stack with no layer, so the calculation doesn't show which way it moves a threshold.", "threshold_shift_of_all_cells_V": {"mean": -0.165, "standard_error": 0.072, "cells": 125, "mean_from_the_stack_with_no_layer": 0.103}, "r2SCAN": {"vacuum_step_hafnia_less_silica_eV": -1.285, "slab_gap_eV": 3.838, "highest_filled_state_shares": {"O": 0.92, "Si": 0.0, "Hf": 0.03, "Yb": 0.04, "In": 0.01}, "lowest_empty_state_shares": {"O": 0.22, "Si": 0.0, "Hf": 0.77, "Yb": 0.0, "In": 0.0}, "threshold_shift_V": 0.194, "largest_force_left_eV_per_angstrom": 0.103, "dopants": {"In": {"effective_coordination_number": 5.23, "oxygen_bond_angstrom": 2.186, "share_of_its_oxygens_on_Si": 0.33, "share_of_its_oxygens_on_Hf": 0.5}, "Yb": {"effective_coordination_number": 4.93, "oxygen_bond_angstrom": 2.191, "share_of_its_oxygens_on_Si": 0.24, "share_of_its_oxygens_on_Hf": 0.72}}, "Si_O_Si_bridges": 45, "oxygens_on_one_Si": 6, "O_O_bonds": 0}, "structure_from_the_learned_potentials": {"cell_angstrom": [10.5, 10.5, 29.0], "elements": "O O O Si O O Si Si O O O O O O Si O O Si Si O O O Si O O Si Si Si Si O O O Si Si O O O O O O O O O Si O Si O O O O O O Si Si Si O Si O Si O Si O O Si O Si Si O O O O O O O Hf Hf O O O Hf O O O Hf O Hf Hf O O O O Hf O Hf O O Hf O Hf O Hf O O Hf O Hf O O O O O O Hf O O O O Hf Hf Hf O O O O O Hf O Hf O O O Hf Hf Hf O O Hf O Hf O O O O O Yb O O O O O O Yb O Yb O O Yb O In Yb In O O Yb", "tags": "01010100010011000111100111110000001010000111001100110011100000001111001121211112211112222111111121111222212212222111221122211112121121122122112111111111111111111111", "positions_angstrom": [[1.491, 1.993, 8.688], [2.352, 4.011, 10.287], [9.067, 2.102, 5.182], [4.598, 1.327, 11.402], [9.126, 8.83, 7.34], [2.133, 6.159, 12.046], [10.117, 4.784, 8.064], [3.852, 3.66, 6.351], [1.049, 8.034, 7.407], [5.513, 8.359, 9.693], [8.272, 7.332, 5.339], [5.706, 0.946, 7.909], [7.332, 2.075, 9.69], [0.3, 10.212, 8.593], [5.2, 6.271, 6.966], [8.322, 10.027, 5.144], [3.523, 3.583, 7.911], [0.642, 0.908, 9.577], [1.914, 4.546, 11.738], [0.289, 4.544, 12.055], [7.554, 8.538, 11.393], [2.605, 4.09, 5.439], [10.39, 8.672, 8.342], [1.506, 0.162, 10.744], [8.818, 6.257, 11.391], [8.399, 2.121, 10.913], [6.448, 9.338, 10.514], [9.497, 4.836, 11.125], [1.323, 4.971, 5.813], [8.034, 4.657, 5.536], [4.728, 7.453, 5.96], [4.507, 6.543, 8.413], [7.152, 0.854, 8.66], [3.943, 8.838, 6.256], [3.035, 7.84, 10.261], [4.949, 4.838, 6.261], [10.101, 4.78, 9.635], [9.481, 3.463, 7.36], [6.614, 1.457, 5.463], [8.233, 0.871, 7.441], [0.058, 4.29, 5.074], [7.448, 10.013, 9.447], [6.215, 0.612, 15.756], [4.105, 7.952, 9.06], [1.112, 4.947, 7.441], [1.286, 8.006, 5.794], [9.868, 1.602, 10.325], [3.388, 0.82, 12.443], [4.82, 10.1, 5.829], [6.773, 6.34, 7.227], [8.442, 3.67, 11.363], [9.878, 8.059, 9.788], [9.26, 3.594, 5.743], [5.319, 1.043, 6.319], [2.836, 2.86, 9.203], [2.386, 8.839, 12.579], [2.061, 10.409, 12.229], [9.29, 6.03, 7.424], [9.034, 8.709, 5.715], [0.013, 8.662, 5.066], [8.076, 6.075, 6.343], [2.578, 8.879, 5.405], [1.52, 6.485, 5.316], [8.101, 0.973, 5.818], [5.456, 10.44, 11.149], [3.086, 7.495, 11.86], [9.037, 7.843, 11.198], [9.816, 8.422, 12.505], [3.565, 8.89, 7.835], [4.25, 2.17, 5.923], [3.851, 1.881, 10.036], [8.065, 1.223, 12.19], [6.927, 5.448, 23.228], [3.142, 5.411, 15.422], [4.214, 5.685, 23.328], [4.79, 9.435, 19.624], [9.513, 5.639, 14.576], [1.423, 0.052, 19.731], [4.17, 0.219, 18.212], [4.331, 1.782, 23.367], [8.238, 0.333, 23.37], [8.053, 3.053, 15.068], [7.182, 4.137, 19.995], [0.833, 8.656, 19.12], [8.717, 7.934, 16.603], [6.996, 7.375, 22.541], [1.432, 3.641, 21.758], [5.293, 7.398, 23.761], [0.012, 3.565, 23.347], [0.752, 3.319, 15.31], [1.839, 8.98, 17.516], [9.691, 1.371, 19.332], [9.57, 9.695, 18.971], [2.244, 0.81, 17.608], [8.416, 1.394, 20.999], [2.35, 4.388, 20.194], [9.589, 9.155, 23.163], [0.313, 1.379, 17.619], [3.631, 5.883, 19.873], [2.77, 2.687, 17.429], [8.229, 8.259, 18.424], [8.055, 8.133, 23.934], [8.342, 6.258, 21.396], [9.205, 5.184, 22.921], [5.722, 2.031, 21.934], [3.998, 3.914, 16.549], [2.745, 2.191, 22.285], [4.925, 5.472, 21.513], [6.269, 0.277, 19.86], [2.36, 5.097, 22.765], [3.009, 0.074, 23.527], [8.514, 9.088, 21.452], [6.416, 3.953, 21.779], [7.406, 6.482, 18.933], [5.753, 2.946, 17.466], [9.791, 3.477, 19.087], [10.288, 6.844, 23.407], [4.204, 9.012, 22.997], [7.637, 5.049, 15.139], [9.343, 7.687, 14.689], [4.662, 3.732, 23.842], [5.522, 0.092, 23.487], [8.05, 3.372, 22.826], [9.997, 7.048, 19.005], [8.331, 4.698, 17.208], [6.486, 4.808, 18.104], [5.868, 5.415, 16.306], [9.416, 1.877, 22.704], [4.575, 8.187, 15.302], [0.237, 0.427, 23.314], [3.47, 9.703, 21.176], [6.262, 1.0, 17.711], [6.858, 0.192, 21.861], [9.106, 5.318, 19.61], [1.997, 7.223, 20.146], [2.908, 7.425, 23.223], [1.718, 0.295, 21.794], [5.468, 2.358, 12.185], [1.324, 6.902, 22.016], [5.829, 8.846, 21.594], [0.398, 1.903, 21.173], [0.017, 5.203, 21.29], [0.866, 8.871, 22.13], [4.422, 4.943, 18.406], [2.539, 8.706, 15.499], [4.186, 2.681, 15.006], [7.287, 7.088, 14.547], [6.138, 4.578, 13.909], [4.482, 7.178, 12.525], [2.408, 0.348, 15.66], [2.424, 3.782, 13.04], [6.578, 8.976, 15.628], [1.003, 0.547, 13.289], [9.434, 10.478, 13.067], [0.877, 7.498, 14.9], [4.584, 7.54, 19.302], [9.547, 2.924, 16.659], [8.178, 1.523, 17.97], [4.952, 6.304, 14.366], [1.173, 5.23, 14.448], [2.245, 2.087, 14.415], [6.568, 9.254, 17.801], [8.526, 9.606, 14.618], [6.144, 2.397, 14.159]]}, "structure_after_r2SCAN": {"cell_angstrom": [10.5, 10.5, 29.0], "elements": "O O O Si O O Si Si O O O O O O Si O O Si Si O O O Si O O Si Si Si Si O O O Si Si O O O O O O O O O Si O Si O O O O O O Si Si Si O Si O Si O Si O O Si O Si Si O O O O O O O Hf Hf O O O Hf O O O Hf O Hf Hf O O O O Hf O Hf O O Hf O Hf O Hf O O Hf O Hf O O O O O O Hf O O O O Hf Hf Hf O O O O O Hf O Hf O O O Hf Hf Hf O O Hf O Hf O O O O O Yb O O O O O O Yb O Yb O O Yb O In Yb In O O Yb", "tags": "01010100010011000111100111110000001010000111001100110011100000001111001121211112211112222111111121111222212212222111221122211112121121122122112111111111111111111111", "positions_angstrom": [[1.491, 1.993, 8.688], [2.416, 4.043, 10.247], [9.067, 2.102, 5.182], [4.709, 1.397, 11.351], [9.126, 8.83, 7.34], [2.137, 6.226, 12.04], [10.117, 4.784, 8.064], [3.852, 3.66, 6.351], [1.049, 8.034, 7.407], [5.519, 8.384, 9.692], [8.272, 7.332, 5.339], [5.706, 0.946, 7.909], [7.37, 2.074, 9.686], [0.296, 10.206, 8.641], [5.2, 6.271, 6.966], [8.322, 10.027, 5.144], [3.523, 3.583, 7.911], [0.668, 0.907, 9.606], [2.01, 4.59, 11.702], [0.404, 4.439, 12.001], [7.615, 8.513, 11.366], [2.605, 4.09, 5.439], [10.39, 8.672, 8.342], [1.578, 0.205, 10.764], [8.978, 6.271, 11.485], [8.4, 2.159, 10.932], [6.491, 9.327, 10.515], [9.598, 4.84, 11.143], [1.323, 4.971, 5.813], [8.034, 4.657, 5.536], [4.728, 7.453, 5.96], [4.507, 6.543, 8.413], [7.152, 0.854, 8.66], [3.943, 8.838, 6.256], [3.038, 7.86, 10.246], [4.949, 4.838, 6.261], [10.126, 4.801, 9.627], [9.481, 3.463, 7.36], [6.614, 1.457, 5.463], [8.233, 0.871, 7.441], [0.058, 4.29, 5.074], [7.474, 10.009, 9.434], [6.651, 0.742, 15.624], [4.115, 7.958, 9.057], [1.112, 4.947, 7.441], [1.286, 8.006, 5.794], [9.88, 1.532, 10.431], [3.514, 0.926, 12.419], [4.82, 10.1, 5.829], [6.773, 6.34, 7.227], [8.489, 3.714, 11.329], [9.892, 8.014, 9.754], [9.26, 3.594, 5.743], [5.319, 1.043, 6.319], [2.854, 2.859, 9.197], [2.578, 8.931, 12.57], [2.195, 10.491, 12.238], [9.29, 6.03, 7.424], [9.034, 8.709, 5.715], [0.013, 8.662, 5.066], [8.076, 6.075, 6.343], [2.578, 8.879, 5.405], [1.52, 6.485, 5.316], [8.101, 0.973, 5.818], [5.544, 10.479, 11.15], [3.148, 7.531, 11.842], [9.119, 7.851, 11.199], [9.977, 8.534, 12.396], [3.565, 8.89, 7.835], [4.25, 2.17, 5.923], [3.893, 1.878, 9.995], [8.057, 1.348, 12.276], [7.412, 5.61, 23.02], [3.571, 5.532, 15.352], [4.7, 5.847, 23.12], [5.291, 9.586, 19.431], [9.944, 5.801, 14.502], [1.957, 0.195, 19.533], [4.643, 0.386, 18.062], [4.817, 1.945, 23.16], [8.724, 0.496, 23.162], [8.48, 3.196, 14.899], [7.661, 4.308, 19.804], [1.317, 8.817, 18.957], [9.137, 8.119, 16.495], [7.482, 7.538, 22.334], [1.918, 3.803, 21.551], [5.779, 7.56, 23.553], [0.498, 3.728, 23.14], [1.17, 3.487, 15.258], [2.306, 9.127, 17.35], [10.143, 1.539, 19.15], [10.074, 9.87, 18.809], [2.703, 0.945, 17.488], [8.896, 1.55, 20.816], [2.819, 4.555, 19.997], [10.075, 9.318, 22.955], [0.781, 1.539, 17.471], [4.104, 6.039, 19.689], [3.248, 2.807, 17.303], [8.703, 8.451, 18.32], [8.541, 8.296, 23.727], [8.827, 6.42, 21.189], [9.69, 5.347, 22.714], [6.207, 2.194, 21.727], [4.469, 4.021, 16.429], [3.231, 2.354, 22.078], [5.41, 5.634, 21.305], [6.731, 0.473, 19.686], [2.846, 5.26, 22.557], [3.495, 0.237, 23.319], [8.999, 9.251, 21.245], [6.902, 4.116, 21.572], [7.889, 6.656, 18.752], [6.224, 3.114, 17.322], [10.235, 3.638, 18.897], [10.774, 7.007, 23.2], [4.69, 9.174, 22.79], [8.061, 5.181, 14.981], [9.75, 7.838, 14.597], [5.148, 3.895, 23.634], [6.008, 0.255, 23.28], [8.535, 3.534, 22.618], [10.467, 7.228, 18.842], [8.759, 4.857, 17.03], [6.946, 5.006, 17.944], [6.315, 5.564, 16.142], [9.902, 2.039, 22.497], [5.008, 8.325, 15.122], [0.722, 0.59, 23.107], [3.959, 9.863, 20.981], [6.704, 1.181, 17.555], [7.344, 0.354, 21.654], [9.582, 5.493, 19.42], [2.471, 7.372, 19.954], [3.393, 7.588, 23.016], [2.204, 0.458, 21.586], [5.589, 2.47, 12.057], [1.81, 7.065, 21.808], [6.315, 9.009, 21.387], [0.886, 2.062, 20.968], [0.493, 5.355, 21.09], [1.352, 9.034, 21.923], [4.897, 5.088, 18.245], [2.969, 8.86, 15.327], [4.634, 2.816, 14.869], [7.73, 7.228, 14.415], [6.558, 4.709, 13.741], [4.555, 7.159, 12.445], [2.871, 0.491, 15.538], [2.669, 3.902, 12.972], [7.001, 9.101, 15.532], [1.17, 0.622, 13.318], [9.632, 10.624, 12.91], [1.284, 7.656, 14.802], [5.05, 7.688, 19.14], [9.954, 3.065, 16.522], [8.63, 1.662, 17.815], [5.345, 6.408, 14.242], [1.595, 5.403, 14.436], [2.644, 2.235, 14.359], [7.008, 9.399, 17.709], [8.894, 9.737, 14.514], [6.572, 2.514, 13.942]]}, "run_times": ["melt and quench of 2 cells with the learned potential PET-MAD, 64 runs (164 atoms): 4,088 to 6,541 s each on 4 vCPUs (AMD EPYC).", "r²SCAN relaxation in VASP, 127 runs (164 atoms): 902 to 9,894 s each on 16 vCPUs (AMD EPYC, Intel Xeon).", "HSE06 single point in VASP, 4 runs (164 atoms): 1,234 to 2,274 s each on 16 vCPUs (AMD EPYC).", "r²SCAN relaxation in VASP, with no result as it passed its time limit: 24,004 s on 16 vCPUs (AMD EPYC)."]}